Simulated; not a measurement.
{"material": "P4/nmm LaOBr(001) on Fm-3m ZrN(100)", "what": "A dielectric film's permittivity, and the inverse capacitance of its ideal interface, calculated in r²SCAN+rVV10", "check_against_measurements": "The interface capacitance from this method failed its check against measurements, so it is only an ideal, abrupt interface's and shouldn't be taken for a real device's. On six measured capacitors it did worse than guessing, being about 60 m²/F too low for two of amorphous Al₂O₃, for which sapphire stood in, and from 7 too low to 9 too high for the others. The permittivities were far better than guessing, but also missed the bars that were set beforehand: the static one through a few crystals with soft modes, and the electronic one narrowly.", "cell": {"method": "Both lattices are from r²SCAN+rVV10 in VASP, and the electrode is strained to fit the film. This is the pair's smallest fit, whose faces needn't be those that would grow. The learned potential PET-MAD, with D3's dispersion, relaxed 32 placings and chose the endings and how the two lie. r²SCAN+rVV10 in our DFT code then relaxed the stack to 0.01 eV/Å, within any symmetry that it nearly had, and with the electrode's last 3 Å held where that potential left it. The DFT runs have no spin. It wasn't searched for unstable modes, and nothing tests whether the two would react.", "film": {"bulk_lattice_lengths_A": [4.143, 4.143, 7.401], "atoms": 150, "thickness_between_outer_atoms_A": 35.2, "plane_at_the_interface_before_relaxing": "5 Br"}, "electrode": {"bulk_lattice_lengths_A": [4.58, 4.58, 4.58], "atoms": 80, "thickness_between_outer_atoms_A": 9.2, "plane_at_the_interface_before_relaxing": "8 Zr and 8 N", "strain_in_the_plane": "+1.1% and +1.1%"}, "shortest_distance_across": "3.03 Å, from the electrode's Zr to the film's Br"}, "with_frozen_ions": {"method": "r²SCAN+rVV10, with electrons and then holes drawn in by a charged sheet over the film. The ions are frozen.", "program": "our DFT code", "no_value": "The gate changed the filling of the film's own levels by more than our limit, which is 2% of the added carriers, with both electrons and holes. That says nothing of a real stack's leakage, since this functional's gaps are too narrow and the levels may belong to the film's cut faces."}, "bulk_crystal": {"method": "The dielectric response of the film's bulk crystal in r²SCAN+rVV10, along the film's normal, at 0 K and in a fixed cell", "program": "our DFT code", "known_error": "Against measurements, the electronic value was 5% too high on average (41 crystals). The static one was a median of 5% off (43), but up to 60% too high where a mode is soft, and over three times too high in rutile.", "pressure_at_this_lattice_GPa": 0.1, "static_permittivity": 11.1, "electronic_permittivity": 4.27}, "structure": {"about": "As relaxed above. The first 150 atoms are the film's.", "cell_in_the_plane_A": [[4.143, 8.287], [-8.287, 4.143]], "symbols": "Br La O O La Br Br La O O La Br Br La O O La Br Br La O O La Br Br La O O La Br Br La O O La Br Br La O O La Br Br La O O La Br Br La O O La Br Br La O O La Br Br La O O La Br Br La O O La Br Br La O O La Br Br La O O La Br Br La O O La Br Br La O O La Br Br La O O La Br Br La O O La Br Br La O O La Br Br La O O La Br Br La O O La Br Br La O O La Br Br La O O La Br Br La O O La Br Br La O O La Br Zr N Zr N Zr N Zr N Zr N Zr N Zr N Zr N Zr N Zr N Zr N Zr N Zr N Zr N Zr N Zr N Zr N Zr N Zr N Zr N Zr N Zr N Zr N Zr N Zr N Zr N Zr N Zr N Zr N Zr N Zr N Zr N Zr N Zr N Zr N Zr N Zr N Zr N Zr N Zr N", "positions_A": "-2.08 4.15 53.40; -4.15 6.22 51.82; -4.15 4.15 50.62; -2.08 6.22 50.62; -2.08 4.15 49.43; -4.15 6.22 47.93; -2.08 4.15 45.89; -4.15 6.22 44.40; -4.15 4.15 43.20; -2.08 6.22 43.20; -2.08 4.15 42.01; -4.15 6.22 40.51; -2.08 4.15 38.47; -4.15 6.22 36.99; -4.15 4.15 35.79; -2.08 6.22 35.79; -2.08 4.15 34.59; -4.15 6.22 33.09; -2.08 4.15 31.05; -4.15 6.22 29.58; -4.15 4.15 28.37; -2.08 6.22 28.37; -2.08 4.15 27.18; -4.15 6.22 25.67; -2.08 4.14 23.63; -4.15 6.22 22.17; -4.15 4.14 20.95; -2.07 6.22 20.97; -2.06 4.15 19.79; -4.02 6.16 18.18; -2.08 8.29 53.40; -4.15 10.36 51.82; -4.15 8.29 50.62; -2.08 10.36 50.62; -2.08 8.29 49.43; -4.15 10.36 47.93; -2.08 8.29 45.89; -4.15 10.36 44.40; -4.15 8.29 43.20; -2.08 10.36 43.20; -2.08 8.29 42.01; -4.15 10.36 40.51; -2.08 8.29 38.47; -4.15 10.36 36.99; -4.15 8.29 35.79; -2.08 10.36 35.79; -2.08 8.29 34.59; -4.15 10.36 33.09; -2.08 8.29 31.05; -4.15 10.37 29.58; -4.15 8.29 28.37; -2.08 10.36 28.37; -2.08 8.29 27.18; -4.15 10.37 25.67; -2.09 8.30 23.63; -4.15 10.37 22.17; -4.15 8.29 20.95; -2.09 10.37 20.95; -2.07 8.28 19.79; -4.28 10.43 18.18; -6.22 4.15 53.40; -0.01 2.08 51.82; -8.29 4.15 50.62; -6.22 6.22 50.62; -6.22 4.15 49.43; -0.01 2.08 47.93; -6.22 4.15 45.89; -0.01 2.08 44.40; -0.01 0.01 43.20; -6.22 6.22 43.20; -6.22 4.15 42.01; -0.01 2.08 40.51; -6.22 4.15 38.47; -0.01 2.08 36.99; -0.01 0.01 35.79; -6.22 6.22 35.79; -6.22 4.15 34.59; -0.01 2.08 33.09; -6.22 4.15 31.05; 0.00 2.08 29.58; -0.01 0.01 28.37; -6.22 6.22 28.37; -6.22 4.15 27.18; 0.00 2.08 25.67; -6.22 4.15 23.63; 0.00 2.08 22.17; 0.00 0.02 20.95; -6.21 6.22 20.95; -6.22 4.15 19.77; 0.06 2.21 18.18; 2.07 4.15 53.40; -0.01 6.22 51.82; -0.01 4.15 50.62; 2.07 6.22 50.62; 2.07 4.15 49.43; -0.01 6.22 47.93; 2.07 4.15 45.89; -0.01 6.22 44.40; -0.01 4.15 43.20; 2.07 6.22 43.20; 2.07 4.15 42.01; -0.01 6.22 40.51; 2.07 4.15 38.47; -0.01 6.22 36.99; -0.01 4.15 35.79; 2.07 6.22 35.79; 2.07 4.15 34.59; -0.01 6.22 33.09; 2.07 4.15 31.05; -0.01 6.22 29.57; 0.00 4.15 28.37; 2.07 6.22 28.37; 2.07 4.15 27.18; -0.01 6.22 25.67; 2.08 4.14 23.63; -0.01 6.22 22.20; 0.00 4.16 20.97; 2.06 6.23 20.97; 2.06 4.16 19.79; -0.01 6.22 18.16; 2.07 8.29 53.40; -4.15 2.08 51.82; -0.01 8.29 50.62; -2.08 2.08 50.62; 2.07 8.29 49.43; -4.15 2.08 47.93; 2.07 8.29 45.89; -4.15 2.08 44.40; -0.01 8.29 43.20; -2.08 2.08 43.20; 2.07 8.29 42.01; -4.15 2.08 40.51; 2.07 8.29 38.47; -4.15 2.08 36.99; -0.01 8.29 35.79; -2.08 2.08 35.79; 2.07 8.29 34.59; -4.15 2.08 33.09; 2.07 8.29 31.05; -4.15 2.08 29.58; -0.01 8.29 28.37; -2.08 2.08 28.37; 2.07 8.29 27.18; -4.15 2.08 25.67; 2.07 8.30 23.63; -4.15 2.08 22.17; -0.01 8.28 20.97; -2.08 2.08 20.95; 2.05 8.29 19.79; -0.07 10.24 18.18; -4.15 8.29 6.19; -2.08 7.26 6.00; -2.08 7.26 8.37; -3.11 5.19 8.34; -4.15 8.29 10.61; -2.08 7.26 10.63; -2.06 7.26 12.90; -4.15 8.29 12.91; -4.15 8.29 15.07; -2.08 7.26 15.21; -6.22 4.15 6.19; -4.15 3.11 6.00; -4.15 3.11 8.37; -1.04 9.33 8.34; -6.22 4.15 10.60; -4.15 3.11 10.62; -4.13 3.11 12.88; -6.22 4.15 12.90; -6.22 4.15 15.04; -4.15 3.13 15.15; -3.11 5.19 6.19; -1.04 4.15 6.00; -1.04 4.15 8.37; -2.08 2.08 8.34; -3.11 5.19 10.61; -1.04 4.15 10.63; -1.04 4.17 12.90; -3.11 5.19 12.91; -3.14 5.20 15.09; -1.05 4.14 15.21; -0.01 6.22 6.19; 2.07 5.19 6.00; 2.07 5.19 8.37; 1.03 3.11 8.34; -0.01 6.22 10.62; 2.07 5.19 10.63; 2.05 5.19 12.90; -0.01 6.22 12.92; -0.01 6.22 15.12; 2.07 5.18 15.21; -1.04 9.33 6.19; 1.03 8.29 6.00; 1.03 8.29 8.37; -0.01 6.22 8.34; -1.04 9.33 10.61; 1.03 8.29 10.63; 1.03 8.27 12.90; -1.04 9.33 12.91; -1.02 9.35 15.09; 1.04 8.30 15.21; -2.08 2.08 6.19; -0.01 1.04 6.00; -0.01 1.04 8.37; 3.10 7.26 8.34; -2.08 2.08 10.61; -0.01 1.04 10.62; -0.02 1.04 12.88; -2.08 2.08 12.91; -2.08 2.08 15.07; 0.00 1.02 15.15; 1.03 3.11 6.19; -5.18 6.22 6.00; -5.18 6.22 8.37; -6.22 4.15 8.34; 1.03 3.12 10.61; -5.18 6.22 10.62; -5.18 6.24 12.88; 1.03 3.11 12.91; 1.01 3.09 15.09; -5.20 6.22 15.15; 3.10 7.26 6.19; -3.11 10.36 6.00; -3.11 10.36 8.37; -4.15 8.29 8.34; 3.10 7.26 10.61; -3.11 10.36 10.62; -3.11 10.35 12.88; 3.10 7.26 12.91; 3.13 7.24 15.09; -3.09 10.37 15.15"}, "run_times": ["structure search with the learned potential PET-MAD and D3 (230 atoms): 228 s on 16 vCPUs (AMD EPYC).", "r²SCAN+rVV10 relaxation of the stack in our DFT code (230 atoms): 929 s on 16 vCPUs (AMD EPYC).", "r²SCAN+rVV10 gating of the stack with frozen ions in our DFT code, 2 runs (230 atoms): 539 to 568 s each on 32 vCPUs (AMD EPYC).", "r²SCAN+rVV10 dielectric response of the bulk crystal in our DFT code (6 atoms): 66 s on 16 vCPUs (Intel Xeon)."]}